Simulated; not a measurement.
{"material": "amorphous Ge₀.₈Si₀.₂O₂ on Si", "family": "amorphous insulators on silicon, germanium and other cubic channels", "design": {"channel": "Si", "host": "Ge", "guest": "Si", "share": 0.2, "nitrogen": 0}, "what": "one cell of amorphous Ge₀.₈Si₀.₂O₂", "formula": "Ge32O80Si8", "method": "Quenched from the melt with the learned potential PET-MAD, which also gave the vibrations, and relaxed with its cell in r²SCAN (our DFT code). The gap with vibrations is from one snapshot, so its difference from the gap at rest is noisy. A gap is at Γ. It passes over one filled level for every 20 anions, and up to as many empty ones that are spread over fewer than ten atoms. The optical permittivity is from r²SCAN in VASP.", "check_against_measurements": {"summary": "This method failed its check, against internal photoemission from one group on 12 channels and photoemission from seven groups on silicon. Between channels, a change in the insulator's conduction edge over the channel's valence edge was 0.68 eV off (root mean square), where 0.5 was allowed and predicting no change gives 0.70. A change of insulator was 0.69 eV off for electrons, against 0.64, and 0.87 for holes, against 0.92. Without silica, both were about twice as far off as predicting no change. Against internal photoemission, the conduction edges of insulators other than silica lay 0.5 eV too low on silicon, on average, and 0.5 eV too high on germanium. Barriers for holes were 0.7 eV too high on average, and Al₂O₃'s and HfO₂'s on silicon 0.9 to 2.3 eV too high. Nine of the alloy channels weren't compared, SiGe among them. The channel's gap, which the barrier for electrons subtracts, is unchecked, as are the density, the permittivity and the bonds.", "properties": {}}, "caveats": ["By our own rule, a cell is partly crystallised if its cations' strongest Bragg peak is over half a perfect crystal's. Glassy ones have 0.15 to 0.4 of it, and some lie between.", "The hybrid's gaps of these glasses can miss those of real films by about 2 eV either way. Silica's is 9.9 eV against a measured 8.9 (Afanas'ev and Stesmans, 2000)."], "quench_ps": 14.1, "partly_crystallised": false, "density_g_cm3": 3.155, "optical_permittivity_zz": 2.361, "gap_ev": {"r2scan": 3.625, "hse06": 4.808, "dielectric_dependent_pbe0": 7.409, "dielectric_dependent_pbe0_with_vibrations": 6.795}, "cations": {"Ge": {"anions_around": 4.094, "median_bond_angstrom": 1.747}, "Si": {"anions_around": 4.0, "median_bond_angstrom": 1.622}}, "largest_force_left_ev_angstrom": 0.059, "structure_from_learned_potential": {"lattice_angstrom": [[12.677, 0.0, 0.0], [0.0, 12.677, 0.0], [0.0, 0.0, 12.677]], "sites_fractional": [["Ge", 0.9449, 0.0862, 0.5231], ["O", 0.4598, 0.9835, 0.7349], ["Ge", 0.9211, 0.4107, 0.4415], ["O", 0.9905, 0.1963, 0.5942], ["O", 0.8723, 0.319, 0.1492], ["O", 0.06, 0.9942, 0.928], ["O", 0.8655, 0.5107, 0.3626], ["Ge", 0.4542, 0.7577, 0.72], ["O", 0.5302, 0.2022, 0.0228], ["Ge", 0.8104, 0.8553, 0.2739], ["O", 0.1112, 0.3371, 0.0443], ["O", 0.5233, 0.4093, 0.4048], ["O", 0.2555, 0.0547, 0.8133], ["O", 0.1153, 0.544, 0.0585], ["Si", 0.7147, 0.7742, 0.0513], ["O", 0.4753, 0.1533, 0.2219], ["O", 0.2073, 0.6517, 0.225], ["O", 0.2409, 0.8733, 0.9458], ["O", 0.572, 0.0487, 0.5767], ["O", 0.7367, 0.8352, 0.1616], ["O", 0.8942, 0.2917, 0.3815], ["O", 0.4209, 0.1922, 0.8292], ["O", 0.935, 0.112, 0.7838], ["O", 0.1758, 0.6631, 0.8003], ["O", 0.4219, 0.5967, 0.9975], ["Ge", 0.3475, 0.9159, 0.0243], ["Si", 0.218, 0.0478, 0.1883], ["O", 0.0561, 0.432, 0.4581], ["Ge", 0.0325, 0.955, 0.3293], ["Ge", 0.7839, 0.5596, 0.007], ["Si", 0.5358, 0.3735, 0.5277], ["O", 0.5275, 0.2479, 0.5389], ["Si", 0.4364, 0.3976, 0.3114], ["O", 0.1245, 0.4579, 0.8685], ["O", 0.4883, 0.7567, 0.8542], ["O", 0.8943, 0.4947, 0.9481], ["Ge", 0.3809, 0.168, 0.3224], ["Ge", 0.109, 0.5485, 0.7663], ["O", 0.9011, 0.7727, 0.5867], ["O", 0.6139, 0.2985, 0.8096], ["O", 0.4802, 0.3728, 0.1934], ["Ge", 0.7476, 0.0741, 0.3762], ["Ge", 0.9201, 0.2258, 0.7109], ["O", 0.1454, 0.4723, 0.2569], ["Si", 0.1584, 0.4418, 0.9915], ["O", 0.5002, 0.3961, 0.9431], ["O", 0.1291, 0.9703, 0.2367], ["O", 0.1246, 0.8789, 0.7538], ["Ge", 0.2495, 0.5503, 0.3131], ["O", 0.7225, 0.9209, 0.6068], ["Ge", 0.594, 0.9561, 0.6772], ["O", 0.9299, 0.9165, 0.246], ["O", 0.325, 0.8061, 0.6988], ["O", 0.9966, 0.6231, 0.2165], ["Ge", 0.1953, 0.769, 0.7132], ["Ge", 0.7603, 0.939, 0.8653], ["Ge", 0.5365, 0.253, 0.1505], ["Si", 0.1109, 0.5739, 0.1817], ["Ge", 0.0208, 0.7753, 0.522], ["Ge", 0.3951, 0.055, 0.8289], ["O", 0.4469, 0.632, 0.6632], ["O", 0.972, 0.1822, 0.9995], ["Ge", 0.8467, 0.8898, 0.6453], ["Ge", 0.6478, 0.4287, 0.8611], ["Ge", 0.7496, 0.3599, 0.101], ["O", 0.8134, 0.1069, 0.4922], ["O", 0.7388, 0.9365, 0.3585], ["O", 0.5731, 0.4989, 0.7624], ["O", 0.8415, 0.735, 0.3405], ["O", 0.0171, 0.0687, 0.4063], ["O", 0.261, 0.1165, 0.2864], ["O", 0.7877, 0.2442, 0.6723], ["O", 0.028, 0.2034, 0.2196], ["O", 0.7012, 0.8523, 0.9528], ["O", 0.4243, 0.0062, 0.9554], ["O", 0.7226, 0.3505, 0.9666], ["O", 0.0149, 0.6437, 0.4546], ["O", 0.7723, 0.4426, 0.7614], ["O", 0.2305, 0.5758, 0.4473], ["Ge", 0.7605, 0.3735, 0.636], ["O", 0.812, 0.6909, 0.0337], ["O", 0.4172, 0.8057, 0.0629], ["Si", 0.5394, 0.1301, 0.4893], ["Si", 0.4617, 0.5127, 0.7052], ["O", 0.6608, 0.0011, 0.795], ["O", 0.8327, 0.0192, 0.952], ["O", 0.3773, 0.5104, 0.3], ["O", 0.9529, 0.9695, 0.5968], ["O", 0.9711, 0.5564, 0.7522], ["O", 0.426, 0.1032, 0.4339], ["O", 0.6692, 0.2785, 0.178], ["O", 0.5531, 0.8231, 0.6535], ["O", 0.6551, 0.4092, 0.561], ["O", 0.6785, 0.5528, 0.9198], ["O", 0.4522, 0.4336, 0.6038], ["O", 0.7551, 0.497, 0.1269], ["O", 0.0624, 0.8506, 0.4165], ["Ge", 0.5169, 0.2587, 0.8986], ["Ge", 0.3922, 0.4837, 0.9285], ["O", 0.1301, 0.7311, 0.5944], ["O", 0.1767, 0.124, 0.0923], ["O", 0.367, 0.4903, 0.7927], ["O", 0.2857, 0.4304, 0.9957], ["Ge", 0.1717, 0.9557, 0.8591], ["O", 0.605, 0.7083, 0.056], ["Ge", 0.072, 0.2137, 0.0885], ["Ge", 0.9517, 0.0764, 0.9157], ["Ge", 0.898, 0.2348, 0.2547], ["Ge", 0.9265, 0.6291, 0.3345], ["O", 0.1509, 0.5112, 0.6396], ["O", 0.3571, 0.3029, 0.3466], ["O", 0.9634, 0.3341, 0.7854], ["O", 0.8538, 0.8759, 0.7831], ["O", 0.3093, 0.9735, 0.1421], ["Ge", 0.4871, 0.7169, 0.9851], ["O", 0.6257, 0.1329, 0.3925], ["O", 0.8725, 0.4203, 0.5698], ["Ge", 0.1147, 0.5436, 0.5119], ["Ge", 0.9034, 0.4551, 0.8172], ["O", 0.8163, 0.1245, 0.2663]]}, "structure_after_r2scan": {"lattice_angstrom": [[12.791, 0.074, 0.027], [0.074, 12.799, -0.0], [0.027, -0.0, 12.311]], "sites_fractional": [["Ge", 0.945, 0.085, 0.5269], ["O", 0.4614, 0.985, 0.7315], ["Ge", 0.9207, 0.4137, 0.4369], ["O", 0.9914, 0.1933, 0.5992], ["O", 0.8685, 0.3153, 0.1465], ["O", 0.0595, 0.9985, 0.9278], ["O", 0.8678, 0.5145, 0.3562], ["Ge", 0.4552, 0.7574, 0.719], ["O", 0.5385, 0.1979, 0.0145], ["Ge", 0.8126, 0.8569, 0.276], ["O", 0.1122, 0.3363, 0.0415], ["O", 0.5256, 0.4044, 0.3958], ["O", 0.2562, 0.0541, 0.8121], ["O", 0.113, 0.5439, 0.0489], ["Si", 0.7104, 0.7708, 0.058], ["O", 0.4701, 0.1514, 0.2182], ["O", 0.2101, 0.6521, 0.2147], ["O", 0.2383, 0.8771, 0.9521], ["O", 0.5819, 0.051, 0.5777], ["O", 0.7319, 0.8381, 0.1669], ["O", 0.8891, 0.2941, 0.3827], ["O", 0.4188, 0.1911, 0.8259], ["O", 0.9177, 0.1137, 0.7889], ["O", 0.17, 0.6626, 0.8028], ["O", 0.4245, 0.5934, 0.0026], ["Ge", 0.3473, 0.9152, 0.0284], ["Si", 0.2195, 0.0507, 0.1918], ["O", 0.0552, 0.4308, 0.4504], ["Ge", 0.0311, 0.9549, 0.3263], ["Ge", 0.7769, 0.5557, 0.016], ["Si", 0.5402, 0.3746, 0.5232], ["O", 0.5361, 0.2506, 0.5411], ["Si", 0.4362, 0.3955, 0.3034], ["O", 0.1292, 0.4516, 0.8604], ["O", 0.4935, 0.7518, 0.8556], ["O", 0.8887, 0.494, 0.9553], ["Ge", 0.3798, 0.17, 0.3245], ["Ge", 0.1053, 0.5493, 0.7657], ["O", 0.9071, 0.7715, 0.5912], ["O", 0.6113, 0.3031, 0.8], ["O", 0.478, 0.3674, 0.1821], ["Ge", 0.7505, 0.0755, 0.3784], ["Ge", 0.9158, 0.2279, 0.7144], ["O", 0.1483, 0.4758, 0.2501], ["Si", 0.1596, 0.4394, 0.9877], ["O", 0.4972, 0.3928, 0.9415], ["O", 0.1275, 0.9748, 0.2326], ["O", 0.1258, 0.8791, 0.7549], ["Ge", 0.2534, 0.5512, 0.3041], ["O", 0.7243, 0.9132, 0.6095], ["Ge", 0.5965, 0.9542, 0.678], ["O", 0.9304, 0.915, 0.2409], ["O", 0.3251, 0.8044, 0.709], ["O", 0.0002, 0.628, 0.2117], ["Ge", 0.196, 0.7684, 0.7161], ["Ge", 0.7604, 0.9376, 0.8722], ["Ge", 0.5368, 0.2469, 0.1464], ["Si", 0.1124, 0.5771, 0.1745], ["Ge", 0.0247, 0.7753, 0.5224], ["Ge", 0.3945, 0.0547, 0.8277], ["O", 0.448, 0.6347, 0.6568], ["O", 0.9723, 0.1807, 0.0035], ["Ge", 0.849, 0.8876, 0.6483], ["Ge", 0.6447, 0.4299, 0.8609], ["Ge", 0.7444, 0.3548, 0.1034], ["O", 0.814, 0.1079, 0.4982], ["O", 0.7461, 0.9388, 0.3659], ["O", 0.5721, 0.5036, 0.7616], ["O", 0.8449, 0.7375, 0.3428], ["O", 0.0145, 0.0675, 0.4053], ["O", 0.2603, 0.1165, 0.2953], ["O", 0.7874, 0.2505, 0.6684], ["O", 0.0302, 0.2084, 0.223], ["O", 0.7022, 0.8443, 0.9532], ["O", 0.4237, 0.0032, 0.9566], ["O", 0.7183, 0.349, 0.9649], ["O", 0.0175, 0.6438, 0.4528], ["O", 0.7701, 0.4462, 0.7622], ["O", 0.231, 0.5732, 0.4421], ["Ge", 0.761, 0.3791, 0.6326], ["O", 0.8051, 0.6844, 0.0481], ["O", 0.4117, 0.8022, 0.0669], ["Si", 0.5448, 0.1333, 0.4907], ["Si", 0.4626, 0.5167, 0.7013], ["O", 0.6598, 0.9981, 0.8006], ["O", 0.8317, 0.0152, 0.9634], ["O", 0.3796, 0.5087, 0.2911], ["O", 0.9528, 0.9669, 0.5979], ["O", 0.9683, 0.5568, 0.7563], ["O", 0.4301, 0.1094, 0.4392], ["O", 0.6664, 0.2718, 0.1815], ["O", 0.5515, 0.8244, 0.651], ["O", 0.6576, 0.414, 0.5537], ["O", 0.6731, 0.5511, 0.9259], ["O", 0.4557, 0.4362, 0.5988], ["O", 0.7461, 0.4893, 0.136], ["O", 0.0616, 0.8486, 0.4117], ["Ge", 0.5167, 0.2587, 0.8902], ["Ge", 0.3921, 0.4835, 0.9298], ["O", 0.137, 0.7344, 0.591], ["O", 0.182, 0.1284, 0.093], ["O", 0.3678, 0.4955, 0.7905], ["O", 0.2857, 0.4311, 0.9972], ["Ge", 0.1718, 0.9579, 0.8603], ["O", 0.6009, 0.709, 0.0654], ["Ge", 0.075, 0.2147, 0.0883], ["Ge", 0.9469, 0.0744, 0.9212], ["Ge", 0.8987, 0.2334, 0.2546], ["Ge", 0.9287, 0.6318, 0.3317], ["O", 0.1471, 0.5123, 0.6359], ["O", 0.3563, 0.3047, 0.3433], ["O", 0.959, 0.335, 0.79], ["O", 0.8577, 0.8784, 0.79], ["O", 0.3127, 0.9765, 0.1487], ["Ge", 0.4855, 0.7138, 0.9904], ["O", 0.6284, 0.134, 0.3887], ["O", 0.8732, 0.427, 0.5691], ["Ge", 0.1141, 0.5409, 0.5038], ["Ge", 0.8999, 0.4562, 0.8205], ["O", 0.8219, 0.1222, 0.2662]]}, "run_times": ["r²SCAN and HSE06 on the channel's crystal in our DFT code (8 atoms): 26 s on 16 vCPUs (Intel Xeon).", "melt, quench and vibrations of the glass with PET-MAD, 6 runs (120 atoms): 2,340 to 3,196 s each on 4 vCPUs (AMD EPYC).", "r²SCAN relaxation of the glass in our DFT code, 6 runs (120 atoms): 107 to 389 s each on 16 vCPUs (AMD EPYC, Intel Xeon).", "levels of the glass in our DFT code, once with HSE06 and twice with dielectric-dependent PBE0, 6 runs (120 atoms): 426 to 855 s each on 16 vCPUs (AMD EPYC, Intel Xeon).", "melt and quench of the insulator on the channel with PET-MAD, 10 runs (224 atoms): 963 to 1,662 s each on 16 vCPUs (AMD EPYC, Intel Xeon).", "r²SCAN relaxation of the stack in our DFT code, 10 runs (224 atoms): 125 to 294 s each on 16 vCPUs (AMD EPYC, Intel Xeon)."]}